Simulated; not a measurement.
{"formula": "BaSi3", "space_group": "P6_3/mmc", "property": "orbital make-up of the electronic states", "method": {"name": "r²SCAN, with Löwdin's projections of the states", "program": "our DFT code", "known_error": "In our tests on 61 crystals, our DFT code and VASP agreed within 0.05 eV on a centre and 1 point on a share nine times in ten, but another choice of orbitals often changes a share by 10 to 60% of itself, and typically moves a centre by 0.1 eV, or by 0.3 for an early metal's d and 0.7 for a metal's p."}, "notes": ["Our DFT code projects the states on free atoms' orbitals, made orthogonal by Löwdin's method, and our own script averages over energy, so counts and shares are approximate.", "A shell's centre is the mean energy of the middle 80% of its filled states, over all its element's atoms, and its marks are the means around their 10% and 90% points. Its count includes its share of the bonds, so a formally empty shell has one too.", "Energies are from the Fermi level, and states are counted down to −17 eV. A shell may have gaps between its marks, so its centre is a mean and needn't be a level. Weight in a distant band can pull a mark far out, and the centre too.", "Densities of states are of both spins, and are converged to about 5%, except beside narrow peaks and in dips. Those at the Fermi level are averaged over about 0.1 eV, so beside a steep edge they take in its tail.", "The rest of the states lies in shells that aren't named, such as most elements' outer s, or in no orbital, as between the atoms. Most metals' empty p shells aren't projected on, so their neighbours' counts and shares take in part of that weight.", "The empty d shell of Ba is projected on for the shares, and not for the counts.", "The d shell of Ba is wide enough to take in part of the neighbours' states, so its weight at the Fermi level can be too high.", "These states are calculated without spin–orbit coupling, which would split Ba 5p."], "values": {"filled_shells": {"Ba 5p": {"electrons_per_atom": 5.9, "centre_eV": -13.82, "lower_mark_eV": -14.1, "upper_mark_eV": -12.8}, "Si 3p": {"electrons_per_atom": 2.9, "centre_eV": -3.88, "lower_mark_eV": -10.3, "upper_mark_eV": -0.8}}, "states_at_the_fermi_level_per_eV_per_atom": 0.34, "mean_states_per_eV_per_atom_in_ranges_from_the_fermi_level": {"−1.5 to 0 eV": 0.36, "−0.3 to 0 eV": 0.36, "0 to 0.3 eV": 0.34, "0 to 1.5 eV": 0.37}, "shares_at_the_fermi_level_percent": {"Si 3p": 68, "Ba 5d": 20, "the rest": 12}, "states_at_the_fermi_level_per_eV_per_atom_of_its_element": {"Ba 5d": 0.27, "Si 3p": 0.31}}, "structure": {"cell": {"a": 6.881, "c": 4.573}, "sites": [["Ba", "2c", "1/3", "2/3", 0.25], ["Si", "6h", 0.8806, 0.7612, 0.25]], "relaxed_in": "r²SCAN", "starting_structure": "a calculated one from the Alexandria database"}, "ground_state": {"method": "r²SCAN", "program": "our DFT code", "energy_above_hull_meV_per_atom": 116, "magnetic_order": "none"}, "notes_on_the_results": {"notes": ["Within 1.5 eV of the Fermi level the density of states, per eV and atom and averaged over about 0.1 eV, is highest (0.53) at +1.25 eV. Within 1.5 eV of the Fermi level it is lowest (0.22) at +0.60 eV."]}, "run_times": {"this_property": ["Our DFT code, r²SCAN single point with density of states, 2 runs (8 atoms, 288 k-points, 1,694-point k-mesh for the density of states): 32 s each on 4 vCPUs (Intel Xeon).", "Of these, the runs added for the analysis of the shells (methods run: r²SCAN) used 2.1 vCPU-minutes.", "Of these, the runs added for the analysis of the Fermi level (methods run: r²SCAN) used 2.1 vCPU-minutes.", "A calculation may also rest on runs that weren't added for it."]}}